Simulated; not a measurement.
{"formula": "ScIrGa4", "space_group": "Cmcm", "property": "relaxed structure and formation energy", "method": {"name": "r²SCAN", "program": "dft", "known_error": "On alloys and other crystals with few anions or none in our tests, it missed measured formation enthalpies by 0.05 eV per atom and volumes by 1.5% on average. Its competing phases and elements may have used any of our builds. Put on one zero, their energies agreed within 0.13 meV per atom in nine of ten, but about one magnetic run in fifty ended in another state."}, "notes": ["A learned potential took the relaxation's first steps, and DFT finished it. No distortion of lower symmetry was looked for, except any that an order of spins or orbitals brings, so the crystal may be unstable against one.", "The values with spin–orbit coupling rest on a further run, with no atom moved. All the others leave it out.", "The hull is built from a list of measured and predicted phases of these elements, in the same method. Most of those were relaxed by a learned potential and then loosely by DFT, which in a few left the potential's cell as it was.", "In our tests the cohesive energies of 22 transition metals missed by 0.4 eV per atom on average, and a compound carries its elements' errors in proportion.", "The states at the Fermi level are averaged over about 0.1 eV.", "A label such as Ga1 counts that element's sites, in the structure's order.", "The formation energy is relative to hcp Sc (ferromagnetic in r²SCAN, unlike the real metal; the moments lower that metal by about 40 meV per Sc atom), fcc Ir and α-Ga.", "Our list of phases has no other structure of this formula, so none was compared."], "values": {"formation_energy_eV_per_atom": -0.558, "energy_above_hull_meV_per_atom": 71, "cohesive_energy_eV_per_atom": 4.31, "band_gap_eV": 0.0, "states_at_fermi_level_per_eV_per_atom": 0.31, "unenhanced_sommerfeld_coefficient_mJ_per_K2_per_mol_of_atoms": 0.72, "density_g_per_cm3": 8.4, "volume_Å3_per_atom": 17.0, "magnetic_order": "none", "formation_energy_with_spin_orbit_eV_per_atom": -0.552, "band_gap_with_spin_orbit_eV": 0.0, "states_at_fermi_level_with_spin_orbit_per_eV_per_atom": 0.31, "dimensions_of_bonding": 3, "is_polar": false, "nearest_neighbours_Å": {"Ir–Ga": 2.46, "Ga–Ga": 2.66, "Sc–Ga": 2.8}, "neighbours": {"Sc": "13 Ga at 2.80 to 3.49 Å and 2 Ir at 3.03 Å", "Ir": "7 Ga (1 at 2.46, 2 at 2.48 and 4 at 2.55 Å) and 2 Sc at 3.03 Å", "Ga1": "8 Ga (2 at 2.66, 4 at 2.77 and 2 at 3.30 Å) and 4 Sc at 3.30 Å", "Ga2": "1 Ir at 2.46 Å, 8 Ga (4 at 2.77 and 4 at 3.06 Å) and 3 Sc (1 at 2.80 and 2 at 3.49 Å)", "Ga3": "3 Ir (1 at 2.48 and 2 at 2.55 Å), 6 Ga (2 at 2.66 to 2.70 and 4 at 3.06 to 3.07 Å) and 3 Sc (2 at 2.92 and 1 at 3.16 Å)"}, "shortest_distances_of_other_pairs_Å": {"Ir–Ir": 4.0}, "lowest_mixture_of_other_formulas": [{"formula": "Sc2Ir3Ga9", "space_group": "Cmcm", "share_of_atoms": 0.778, "formation_energy_eV_per_atom": -0.663, "structure_is_by_analogy": true}, {"formula": "ScGa3", "space_group": "Pm-3m", "share_of_atoms": 0.222, "formation_energy_eV_per_atom": -0.513, "structure_is_from": "the Materials Project"}], "energy_above_that_mixture_meV_per_atom": 71}, "structure": {"cell": {"a": 4.137, "b": 14.939, "c": 6.599}, "sites": [["Sc", "4c", 0, 0.3682, 0.25], ["Ir", "4c", 0, 0.7201, 0.25], ["Ga", "4a", 0, 0, 0], ["Ga", "4c", 0, 0.5557, 0.25], ["Ga", "8f", 0, 0.177, 0.0457]], "relaxed_in": "r²SCAN", "before_relaxation": {"source": "a calculated one from the Alexandria database", "space_group": "Cmcm", "cell": {"a": 4.205, "b": 15.142, "c": 6.573}, "sites": [["Sc", "4c", 0, 0.3673, 0.25], ["Ir", "4c", 0, 0.7182, 0.25], ["Ga", "4a", 0, 0, 0], ["Ga", "4c", 0, 0.5542, 0.25], ["Ga", "8f", 0, 0.1766, 0.0442]]}}, "notes_on_the_results": {"notes": ["No lower state came from starting with parallel or opposed spins."]}, "run_times": {"relaxation_and_ground_state": ["The learned potential PET-MAD, first guess at the structure, which DFT may not use (12 atoms): 18 s on 4 vCPUs (AMD EPYC).", "r²SCAN single point, 8 runs (12 atoms): from 10 s (200 k-points, light settings) to 33 s (162 k-points, spin-polarised, light settings) on 4 vCPUs (AMD EPYC), summing to 2.5 min.", "r²SCAN single point, 5 runs: from 11 s (12 atoms, 480 k-points) to 28 s (24 atoms, 96 k-points, spin-polarised, light settings) on 16 vCPUs (AMD EPYC), summing to 1.7 min.", "r²SCAN relaxation, 2 runs (12 atoms): 14 s (200 k-points, 6 steps) and 20 s (480 k-points, 4 steps) on 16 vCPUs (AMD EPYC).", "r²SCAN single point with band energies (12 atoms, 240 k-points, bands at 217 k-points): 12 s on 16 vCPUs (AMD EPYC).", "r²SCAN single point with density of states (12 atoms, 135 k-points, 1,080-point k-mesh for the density of states): 12 s on 16 vCPUs (AMD EPYC).", "r²SCAN+SOC single point with density of states (12 atoms, 135 k-points, 1,080-point k-mesh for the density of states): 44 s on 16 vCPUs (AMD EPYC).", "Together these used 65 vCPU-minutes."]}}